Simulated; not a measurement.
{"formula": "TaTe3", "space_group": "Cmcm", "property": "optical response and colour of a metal", "method": {"name": "r²SCAN+rVV10", "program": "dft", "known_error": "In our tests on 21 metals, its reflectance near 633 nm missed the measured one by 4 percentage points in the median, but by 19 to 28 in copper, TiN and AuAl₂, and in an earlier test by 38 in VN."}, "notes": ["The spectrum is that of independent particles, without local fields or spin–orbit coupling. The free electrons' damping isn't calculated, but taken as 0.1 eV. The transitions between bands are smeared by 0.1 eV, and their lifetimes, which would smooth peaks and dips, are left out.", "A reflectance is a flat surface's at normal incidence, and the colour is that of its mirror reflection in daylight. They and ε are means over polarisations. The film is free-standing and has that mean ε, and the sunlight is AM1.5G. The sphere is far smaller than the wavelength, and a value for a range is a mean over photon energy. The dip is the lowest clear local minimum from 390 to 750 nm, and its place is only rough.", "Local fields would change ε most for light polarised perpendicular to its layers.", "The lowest plasmon is taken as the first energy at which ε₁ rises through zero with an ε₂ under 2, or under 5 if that zero is sharp. The strongest peak of energy loss can lie far higher. Over 8 eV ε₁ often grazes zero, so the plasmon can be many eV wide, and another zero could have counted. Its energy hasn't been tested against measurement."], "caution": "The crystal's structure or ground state is in some doubt; see the notes after the results.", "values": {"unscreened_plasma_energy_of_free_electrons_eV": 3.21, "least_unscreened_plasma_energy_over_polarisations_eV": 1.39, "polarisation_of_plasmon_and_onset": "along a", "lowest_plasmon_eV": 18.92, "interband_onset_eV": null, "reflectance_percent": {"450 nm": 47, "550 nm": 42, "633 nm": 42, "650 nm": 41}, "permittivity_at_633_nm": {"ε1": 12, "ε2": 14}, "dip_in_reflectance": {"wavelength_nm": 700, "reflectance_percent": 40}, "interband_ε2": {"0.5 eV": 12, "0.75 eV": 13, "1 eV": 16, "1.25 eV": 13, "1.5 eV": 14, "2 eV": 14, "3 eV": 15, "5 eV": 11}, "colour_CIELAB": {"L*": 71, "a*": 1, "b*": -5, "C*": 5}, "sunlight_absorbed_by_an_opaque_piece_percent": 55, "daylight_through_a_10_nm_film_percent": 28, "width_of_hyperbolic_range_eV": 0.36, "absorption_of_a_small_sphere_in_water_um2_per_um3": {"400 to 700 nm": 10, "700 to 1350 nm": 6.1}, "mean_interband_ε2_from_800_to_2500_nm": 14}, "structure": {"cell": {"a": 3.641, "b": 13.544, "c": 8.717}, "sites": [["Ta", "4c", 0, 0.2378, 0.25], ["Te", "4c", 0, 0.5817, 0.25], ["Te", "8f", 0, 0.1491, 0.5663]], "relaxed_in": "r²SCAN+rVV10", "starting_structure": "a calculated one from the Alexandria database"}, "ground_state": {"method": "r²SCAN+rVV10", "program": "dft", "energy_above_hull_meV_per_atom": 15, "magnetic_order": "none"}, "notes_on_the_results": {"notes": ["The free electrons' plasma energy is 3.21 eV (4.5 along a, 1.4 along b and 2.9 along c). The plasmon is given for light polarised along a, where the crystal conducts best. That polarisation's ε₁ first rises through zero at 1.24 eV, but with an ε₂ of 12 that is too damped to count as a plasmon. The lowest zero that is sharp, or has little loss, is the plasmon at 18.92 eV.", "Up to 8 eV, the mean ε₂ of the transitions between bands has local peaks of 16 at 0.9 eV and 19 at 2.7 eV. For light polarised along a, the ε₂ of the transitions between bands is already over 1 at 0.3 eV, the lowest energy that is looked at, so no onset is given. A clear window, in which it stays under 1 just above the plasmon, is looked for only where the plasmon lies under 5 eV.", "At 633 nm, by axis, ε is 7.8 + 15i along a, 8.1 + 7.2i along b and 20 + 19i along c. Depending on the polarisation, it reflects 44% along a, 32% along b and 49% along c, a contrast of 18 points by the unrounded values.", "The absorption of a small sphere of it in water has no strong, clear peak between 0.5 and 5 eV, but rises to 46 μm² per μm³ by 5 eV. The sphere's plasmon needs ε₁ near −3.5 and a small ε₂.", "From 0.39 eV to 0.75 eV the crystal is hyperbolic: ε₁ is negative for one polarisation and positive for another, and in both larger in size than ε₂. The loss matters least at 0.50 eV, where ε is −61 + 36i along a, 17 + 9.7i along b and −11 + 13i along c. Its lower end is set by the positive ε₁, and just beyond it ε is 12 + 12i along b. Its upper end is set by the negative ε₁, and just beyond it ε is −20 + 20i along a.", "The remaining notes are on the crystal's structure and ground state.", "Another structure of this formula, one built by analogy with a form of TaSe₃, in space group P2_1/m, lies 13 meV per atom below the crystal."]}, "run_times": {"this_property": ["r²SCAN+rVV10 single point with independent-particle optics (8 atoms, 288 k-points, 70 empty bands): 28 min on 4 vCPUs (AMD EPYC)."]}}